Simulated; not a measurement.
{"material": "amorphous Ge₃₈Se₃₄S₂₈", "family": "infrared chalcogenide glasses", "design": {"base": "Se", "second": "Ge", "second_percent": 38, "third": "S", "third_percent": 28, "fourth": null, "fourth_percent": 0}, "nominal_atomic_percent": {"Ge": 38.0, "S": 28.0, "Se": 34.0}, "method": "One cell of this glass, which learned potentials quenched from the melt and DFT then relaxed. One cell's values scatter about the glass's. The melts were cooled under a load, which was chosen to bring six trial glasses near their measured densities. So fast a quench leaves more disorder than a real glass has, and the composition may really crystallise or unmix. VASP then calculated the cells in r²SCAN+rVV10 at one k-point, without spin. A cell counts as relaxed if no force is over 0.15 eV/Å. A learned potential proposes how the ions follow a strain or a field, and directions in which it slides are pinned. That can leave one cell's modulus a fifth too high. The moduli are Voigt's averages, an upper bound. Neighbours are counted within 0.4 Å of the sum of their covalent radii but not across four-membered rings, and their means are over the atoms. The mean bond length averages each kind of bond's median. The formation energy is from the elements' crystals and molecules, whose runs had their own cutoff and k-meshes, with no correction. The electrons' responses are plain r²SCAN's. The spectrum is of independent electrons on a finer mesh, with the empty bands raised by HSE06's shift. Tauc's line is fitted where α is 100,000 to 400,000 per cm. The index is at 1550 nm, from that spectrum alone. The index leaves out the defects' absorption, below the Tauc gap or under 0.25 eV in r²SCAN. A nearly gapless cell's index can be a fifth from the others'.", "check_against_measurements": {"summary": "Against measurements on chalcogenide films and glasses, this method's mean error, and its root-mean-square error in a change, were: density 3% low and 4% (32 cases, and 1 with no value); Young's modulus 14% low and 20% (32 cases); index 7% high and 11% (18 cases); dielectric constant κ 4% high and 24% (8 cases, and 2 with no value); Tauc gap 22% low and 29% (27 cases). Over amorphous materials of all sorts, they were 1% high and 2% for 50 bond lengths, and 1% high and 13% for 53 coordination numbers. Between like materials the Tauc gap did no better than predicting no change. There were too few cases to judge dielectric constant κ. No formation energy or thermal conductivity was compared.", "properties": {"density": {"bar": "met", "least_change_taken_as_resolved": "10%"}, "Young's modulus": {"bar": "missed, with an error in a change of 20%, against a bar of 13% and 44% for predicting no change", "least_change_taken_as_resolved": "22%"}, "refractive index": {"bar": "missed, with an error in a change of 11%, against a bar of 3.5% and 22% for predicting no change", "least_change_taken_as_resolved": "13%"}, "mean bond length": {"bar": "missed, with an error in a change of 2.7% among films, against a bar of 2% and 22% for predicting no change", "least_change_taken_as_resolved": "4%"}, "mean coordination number": {"bar": "missed, with an error in a change of 13% (15% among films), against a bar of 10% and 69% for predicting no change", "least_change_taken_as_resolved": "17%"}}, "failed": {"Tauc gap, between like materials": "an error in a change of 29%, against a bar of 9% and 24% for predicting no change"}}, "atoms_in_the_cell": {"Ge": 38, "S": 28, "Se": 34}, "density_g_per_cm3": 3.822, "youngs_modulus_gpa": 22.151, "mean_coordination": 2.68, "mean_bond_length_angstrom": 2.331, "formation_energy_ev_per_atom": -0.218, "bulk_modulus_gpa": 14.366, "shear_modulus_gpa": 8.91, "failures": [], "structure_from_the_learned_potential": {"cubic_cell_side_angstrom": 13.871, "positions_angstrom": {"Ge": [[4.793, 13.839, 12.052], [7.991, 11.231, 13.433], [3.699, 7.315, 6.319], [11.678, 12.147, 8.469], [8.191, 7.721, 0.573], [5.632, 4.086, 10.845], [9.312, 3.965, 7.75], [2.569, 13.48, 2.421], [4.975, 9.554, 8.69], [1.288, 13.49, 6.075], [0.799, 5.401, 13.086], [3.899, 5.853, 3.562], [5.607, 5.546, 0.317], [4.732, 0.601, 4.826], [0.977, 12.75, 13.812], [11.12, 1.829, 3.679], [13.362, 0.551, 9.14], [0.356, 9.36, 13.784], [8.343, 8.17, 3.549], [12.432, 5.211, 8.276], [13.731, 9.096, 4.111], [9.536, 9.937, 4.771], [1.256, 6.506, 8.759], [8.134, 1.842, 5.263], [4.038, 13.086, 8.54], [12.296, 7.163, 11.569], [0.751, 6.542, 2.521], [13.02, 1.609, 12.522], [9.713, 6.996, 6.481], [6.063, 2.012, 8.555], [6.802, 0.75, 2.208], [8.71, 9.704, 8.336], [11.335, 0.668, 5.941], [11.762, 9.214, 2.382], [5.924, 12.442, 1.522], [4.144, 7.138, 11.179], [9.734, 0.729, 0.081], [12.067, 3.664, 1.363]], "S": [[9.459, 1.448, 7.077], [7.846, 13.825, 4.111], [0.649, 4.594, 7.778], [10.752, 11.049, 3.294], [5.123, 1.934, 2.921], [2.342, 5.034, 2.204], [12.974, 7.308, 9.079], [2.491, 5.73, 10.473], [6.674, 8.384, 2.061], [1.779, 10.881, 12.978], [0.153, 6.833, 4.582], [12.95, 4.981, 11.645], [9.974, 7.504, 2.065], [11.394, 12.329, 6.247], [5.521, 7.76, 7.509], [3.649, 9.181, 10.466], [0.582, 12.523, 2.136], [2.83, 0.748, 7.46], [6.211, 13.677, 8.681], [11.189, 0.191, 9.516], [7.887, 1.87, 0.625], [1.923, 8.136, 7.406], [6.072, 6.239, 10.504], [0.651, 7.904, 12.145], [8.901, 7.434, 8.507], [13.02, 13.236, 12.673], [7.823, 5.657, 13.734], [5.748, 5.146, 2.535]], "Se": [[10.717, 2.259, 12.406], [10.692, 10.304, 9.529], [1.513, 8.787, 1.961], [4.821, 3.622, 13.036], [8.03, 10.846, 6.365], [2.273, 1.18, 4.191], [8.527, 9.075, 12.572], [3.905, 8.191, 4.123], [9.242, 3.322, 3.826], [8.07, 11.477, 1.896], [5.524, 11.571, 13.173], [11.208, 0.233, 1.881], [12.884, 6.117, 1.029], [4.313, 7.458, 13.555], [6.188, 2.8, 6.246], [0.152, 12.145, 8.931], [3.96, 11.122, 7.211], [10.957, 3.924, 9.541], [13.428, 1.533, 6.869], [0.482, 2.078, 10.582], [7.618, 2.906, 10.145], [3.135, 12.723, 10.682], [11.213, 8.748, 5.929], [6.934, 10.35, 9.77], [11.208, 5.139, 6.194], [3.659, 5.015, 5.781], [7.878, 6.449, 5.069], [12.026, 10.139, 0.188], [0.278, 2.69, 0.386], [2.891, 0.409, 0.091], [4.224, 11.854, 3.085], [12.99, 3.214, 3.681], [4.095, 3.052, 9.346], [9.346, 12.814, 12.36]]}}, "structure_relaxed_by_dft": {"cubic_cell_side_angstrom": 14.02, "positions_angstrom": {"Ge": [[4.787, 0.055, 11.778], [7.891, 11.438, 13.824], [3.715, 7.315, 6.483], [11.794, 12.254, 8.426], [8.078, 7.841, 0.607], [6.139, 3.871, 11.584], [9.274, 3.697, 8.183], [2.607, 0.551, 2.217], [5.092, 9.511, 8.758], [1.36, 13.777, 6.023], [0.901, 5.442, 13.266], [3.88, 5.992, 3.682], [5.416, 5.664, 0.407], [4.588, 0.7, 4.907], [1.136, 13.01, 13.815], [11.234, 1.868, 3.725], [13.411, 0.509, 9.214], [0.359, 9.528, 13.862], [8.462, 8.203, 3.571], [12.556, 5.238, 8.359], [13.786, 9.289, 4.0], [9.64, 10.011, 4.711], [1.291, 6.473, 8.952], [8.201, 1.867, 5.413], [4.174, 13.013, 8.433], [12.468, 7.162, 11.739], [0.749, 6.714, 2.548], [13.139, 1.539, 12.636], [9.929, 6.976, 6.474], [6.316, 1.859, 8.734], [6.792, 0.941, 2.331], [8.817, 9.742, 8.265], [11.473, 0.655, 5.931], [11.806, 9.258, 2.276], [5.814, 12.82, 1.702], [4.297, 7.112, 11.277], [9.772, 0.774, 0.18], [12.275, 3.686, 1.292]], "S": [[9.612, 1.26, 7.097], [7.919, 0.047, 4.15], [0.647, 4.577, 7.965], [10.769, 11.108, 3.148], [5.236, 2.223, 3.158], [2.335, 5.201, 2.275], [13.164, 7.302, 9.234], [2.555, 5.713, 10.622], [6.727, 8.571, 2.214], [1.746, 11.017, 12.989], [0.159, 7.094, 4.606], [13.144, 4.985, 11.891], [9.997, 7.551, 1.964], [11.567, 12.446, 6.18], [5.578, 7.642, 7.648], [3.813, 9.199, 10.573], [0.775, 13.057, 1.967], [2.92, 0.603, 7.569], [6.335, 13.659, 8.443], [11.246, 0.088, 9.569], [7.978, 1.997, 0.726], [1.932, 8.108, 7.581], [6.134, 6.121, 10.705], [0.67, 7.941, 12.333], [9.031, 7.482, 8.455], [13.17, 13.35, 12.794], [7.684, 5.766, 13.981], [5.74, 5.415, 2.64]], "Se": [[10.818, 2.197, 12.565], [10.835, 10.338, 9.389], [1.467, 8.976, 1.952], [4.397, 3.832, 13.448], [8.127, 10.906, 6.303], [2.213, 1.576, 4.561], [8.432, 9.305, 12.848], [3.855, 8.304, 4.321], [9.374, 3.351, 3.991], [7.908, 11.737, 2.135], [5.527, 11.88, 13.524], [11.351, 0.302, 1.9], [13.058, 6.164, 1.06], [4.29, 7.627, 13.658], [6.36, 2.904, 6.521], [0.097, 12.26, 8.98], [4.184, 10.999, 7.132], [11.19, 3.914, 9.698], [13.501, 1.536, 6.973], [0.374, 2.051, 10.65], [8.283, 2.301, 9.948], [3.334, 12.554, 10.552], [11.319, 8.815, 5.848], [7.098, 10.306, 9.775], [11.511, 5.245, 6.228], [3.647, 5.04, 5.847], [8.076, 6.437, 5.061], [12.135, 10.2, 0.096], [0.336, 2.69, 0.288], [2.895, 0.541, 13.348], [4.057, 12.532, 3.209], [13.092, 3.278, 3.626], [4.499, 2.671, 9.971], [9.38, 12.926, 12.736]]}}, "run_times": ["melt and quench on a learned NEP in LAMMPS, and an anneal on PET-MAD-S 1.6, 6 runs (100 atoms): 1,368 to 1,488 s each on 4 vCPUs (AMD EPYC).", "r²SCAN+rVV10 relaxation in VASP, 6 runs (100 atoms): 388 to 2,645 s each on 16 vCPUs (AMD EPYC, Intel Xeon).", "r²SCAN response to a field in VASP, 4 runs (100 atoms): 1,092 to 2,099 s each on 16 vCPUs (AMD EPYC, Intel Xeon).", "r²SCAN+rVV10 force constants in VASP, 4 runs (100 atoms): 456 to 699 s each on 16 vCPUs (AMD EPYC, Intel Xeon).", "r²SCAN+rVV10 elastic constants in VASP, 6 runs (100 atoms): 673 to 1,601 s each on 16 vCPUs (AMD EPYC, Intel Xeon).", "HSE06 levels in VASP, 4 runs (100 atoms): 160 to 246 s each on 16 vCPUs (AMD EPYC, Intel Xeon).", "r²SCAN optical spectrum in VASP, 4 runs (100 atoms): 469 to 802 s each on 16 vCPUs (AMD EPYC, Intel Xeon)."]}